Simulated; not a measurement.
{"formula": "Cs2EuF5", "space_group": "C2/m", "property": "magnetic ground state among collinear orders", "method": {"name": "r²SCAN", "program": "dft", "known_error": "On compounds whose moments are Eu's in our tests, it told rightly whether a magnet has a net moment or is an antiferromagnet in 40 of 65, gave a net moment to 25 of the 51 antiferromagnets, and gave moments to all 6 that have no magnetic order. Its competing phases and elements may have used any of our builds. Put on one zero, their energies agreed within 0.13 meV per atom in nine of ten, but about one magnetic run in fifty ended in another state."}, "notes": ["The moments are spins alone, and a site's is that within a sphere whose radius is about 0.4 of its atom's shortest bond.", "r²SCAN puts Eu's filled 4f levels too high, which narrows the gap of a compound of divalent Eu or closes it, and its volume can be 5% too small. It also binds trivalent Eu too weakly, by about 0.6 eV for each Eu atom beyond its usual error, in our test against measurement.", "Beside the open 4f shell of trivalent Ce, Eu or Yb, the gap in r²SCAN usually opens at the 4f levels, and was 4 to 8 times too narrow in our tests on five oxides."], "caution": "Some of these results are doubtful; see the notes after them.", "values": {"magnetic_order": "ferromagnetic", "kind_of_order_is_decided_in_this_method": false, "net_moment_μB_per_formula_unit": 6.0, "magnetisation_T": 0.4, "site_moments_μB": {"Eu": 5.86}, "list_of_orders": [{"order": "parallel spins", "energy_meV_per_magnetic_atom": 0}, {"order": "spins opposed in none of the Eu–Eu pairs at 4.61 Å, none at 4.94 Å and all at 6.73 Å", "energy_meV_per_magnetic_atom": 0.0}, {"order": "spins opposed in none of the Eu–Eu pairs at 4.61 Å, all at 4.94 Å and all at 6.73 Å", "energy_meV_per_magnetic_atom": 0.0}, {"order": "spins opposed in none of the Eu–Eu pairs at 4.61 Å, all at 4.94 Å and none at 6.73 Å", "energy_meV_per_magnetic_atom": 0.0}, {"order": "spins opposed in all of the Eu–Eu pairs at 4.61 Å, all at 4.94 Å and none at 6.73 Å", "energy_meV_per_magnetic_atom": 1.2}]}, "structure": {"cell": {"a": 14.891, "b": 6.584, "c": 8.275, "beta": 120.77}, "sites": [["Cs", "4i", 0.0216, 0, 0.7572], ["Cs", "4i", 0.3295, 0, 0.7237], ["Eu", "4i", 0.3199, 0, 0.2265], ["F", "4e", 0.25, 0.25, 0], ["F", "4i", 0.1644, 0, 0.203], ["F", "4i", 0.4448, 0, 0.1589], ["F", "8j", 0.13, 0.2531, 0.5684]], "relaxed_in": "r²SCAN", "starting_structure": "a guess, made by putting other elements into another crystal's structure, and relaxing or resizing it with learned potentials"}, "ground_state": {"method": "r²SCAN", "program": "dft", "energy_above_hull_meV_per_atom": 2}, "notes_on_the_results": {"notes": ["By their coarse meshes of k-points, the list's energies can be several meV off.", "Its Eu has a moment of about 6 μB, which marks it as trivalent, or nearly so. The real trivalent ion has no moment in its ground state, since its orbital moment, which is left out here, cancels its spin. r²SCAN also puts its one empty majority-spin 4f level at or just above the Fermi level, which closes any real gap or makes it far too narrow.", "The magnetic order is undecided, since the lowest states are too close to rank with confidence. One of them has opposed spins and no net moment, and the values are for another. The pairs that F bridges at over 140° are Eu–F–Eu at 4.61 Å (180°).", "This is the lowest state found from ten collinear starts. The list's distances and energies, per Eu, are from rougher runs with fewer k-points, on the structure relaxed from parallel spins. With the full k-points, and relaxed only where that promised a gain, the best other state lies within 0.1 meV per Eu of it. In the rougher runs, an opposed order at +1.2 meV per Eu has a gap in r²SCAN that is 0.12 eV wider than parallel spins'. The list leaves out further states, from +0.6 up."]}}